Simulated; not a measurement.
{"formula": "BaGe2P2", "space_group": "P4_2mc", "property": "point defect", "of": {"defect": "interstitial H"}, "method": {"name": "DD-RSH-CAM supercell at one k-point, with the atoms held where r²SCAN left them after a search in PBEsol, and corrected for its size", "program": "VASP 6.6.1, with our DFT code for the band gap and the permittivities, and pydefect 0.10.1 for the correction", "known_error": "Hydrogen's levels were 0.13 eV from measured ones on average in eight semiconductors."}, "notes": ["Charges from +3 to −1 were calculated, in a supercell of 60 atoms whose images lie 10.8 Å apart. There, at one mean-value k-point, away from Γ, VASP relaxed 16 defect structures with PBEsol, and then, with r²SCAN, the best at each charge that the defect held. A relaxation stops, often at its first step in the second functional, once it is predicted to gain under 4 meV more in the first or 8 meV in the second, and that gain is counted. One that runs out of steps may have up to 50 meV left. The size correction (after Kumagai and Oba) uses a static permittivity of 16.9 to 19.1 by axis.", "Only its likeliest places were calculated, so a lower one may have been missed. Only the nearest neighbours are listed, so longer bonds may be left out."], "values": {"host_band_gap_eV": 1.23, "stable_charges": [1, -1], "transition_levels": [{"charges": "+1/-1", "above_valence_band_eV": 0.97, "below_conduction_band_eV": 0.26}]}, "structure": {"cell": {"a": 7.66, "c": 8.54}, "sites": [["Ba", "2a", 0, 0, 0], ["Ba", "2c", 0, 0.5, 0.0287], ["Ge", "4e", 0.1666, 0.5, 0.6174], ["Ge", "4e", 0.3321, 0.5, 0.369], ["P", "8f", 0.2349, 0.2503, 0.7588]], "relaxed_in": "r²SCAN", "starting_structure": "a measured one from the Crystallography Open Database"}, "ground_state": {"method": "r²SCAN", "program": "our DFT code", "energy_above_hull_meV_per_atom": 0, "magnetic_order": "none"}, "notes_on_the_results": {"notes": ["VASP then ran DD-RSH-CAM on three of the defect's structures and on the perfect cell, with the atoms held. Those are the states that were stable in r²SCAN or might become so, and the hybrid hasn't tested any other charge. The valence-band top is the perfect cell's highest level, moved by r²SCAN's step from its k-point to the true top, and the gap of 1.2 eV is DD-RSH-CAM's by our DFT code. DD-RSH-CAM's share of exact exchange falls from 100% at short range to 9% at long range, which is the inverse of the crystal's electronic permittivity, and is half way between at 0.4 Å.", "As the Fermi level rises through the gap, the defect's charge goes from +1 to −1. (+1/−1) lies 0.97 eV above the valence-band top and 0.26 eV below the conduction-band bottom. It takes more than one electron at once (negative U), and there the charge 0 lies 0.24 eV higher by a hydrogen-like estimate.", "Counting from the valence-band top, the study from r²SCAN's energies, in HSE06's gap of 1.3 eV, has (+1/−1) at 0.94 eV. That puts (+1/−1) 0.32 eV below HSE06's conduction-band bottom.", "At a charge of +1, it has 1 P at 1.40 Å. At a charge of −1, it has 1 Ge at 1.62 Å, and one Ge atom has moved 0.7 Å towards it.", "The remaining notes are on the crystal's structure and ground state.", "At its size, the gap in r²SCAN is typically 20 to 40% too narrow, by our tests, and can be under half the real one."]}, "run_times": {"this_property": ["Our DFT code, r²SCAN DFPT permittivity and Born charges with their ground state (20 atoms, 48 k-points, 192-point k-mesh for the density and further k-points of its own for the field's response): 2.2 min on 16 vCPUs (AMD EPYC).", "Our DFT code, RPA@r²SCAN dielectric matrix at one q-point with its ground state (20 atoms, 1 k-point, 2,090 empty bands, 100 eV screening cutoff): 63 s on 16 vCPUs (Intel Xeon).", "Our DFT code, DD-RSH-CAM single point (20 atoms, 32 k-points): 99 s on 32 vCPUs (AMD EPYC).", "Our DFT code, DD-RSH-CAM's screened stand-in single point with band energies (20 atoms, 32 k-points, bands at 2 k-points): 2.1 min on 32 vCPUs (AMD EPYC).", "Our DFT code, r²SCAN single point (20 atoms, 3×3×3 k-mesh): 14 s on 4 vCPUs (AMD EPYC).", "Our DFT code, HSE06 single point with band energies (20 atoms, 32 k-points, bands at 2 k-points): 2.1 min on 32 vCPUs (AMD EPYC).", "Our DFT code, r²SCAN single point with band energies (20 atoms, 54 k-points, bands at 4 k-points): 35 s on 4 vCPUs (AMD EPYC).", "Our DFT code, r²SCAN DFPT Γ-point phonons, permittivity and Born charges with their ground state (20 atoms, 48 k-points, 192-point k-mesh for the density and further k-points of its own for the field's response): 12 min on 4 vCPUs (Intel Xeon 6975P-C).", "pydefect, finite-size charge corrections, 18 runs: 2 to 5 s each on 4 vCPUs, summing to 52 s.", "Its runs, timed or not, include those on the perfect crystal, and the semilocal search for the defect's structures."]}}